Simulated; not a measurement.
{"formula": "HfS3", "space_group": "P2_1/m", "property": "quasiparticle band gap", "method": {"name": "G₀W₀ from r²SCAN, without phonons or spin–orbit coupling, but for the values that name the coupling", "program": "dft", "known_error": "In our tests on nine chalcogenides, nitrides and silicides of early transition metals, G₀W₀ from r²SCAN missed the measured gap by 0.15 eV on average, and was usually too wide."}, "notes": ["For the gap with spin–orbit coupling, each band edge is moved as the coupling moves it in r²SCAN.", "The DFT code gives the quasiparticle levels, and our own scripts extrapolate them in plane waves and k-points and interpolate them onto a denser mesh of k-points.", "Coordinates of k are in the reciprocal axes of the conventional cell."], "caution": "Some of these results are doubtful; see the notes after them.", "structure": {"cell": {"a": 5.104, "b": 3.596, "c": 8.987, "beta": 97.43}, "sites": [["Hf", "2e", 0.2149, 0.25, 0.3453], ["S", "2e", 0.0302, 0.25, 0.8277], ["S", "2e", 0.6233, 0.25, 0.8301], ["S", "2e", 0.7377, 0.25, 0.4466]], "relaxed_in": "r²SCAN+rVV10", "starting_structure": "a calculated one from the Materials Project"}, "values": {"band_gap_eV": 2.33, "gap_type": "indirect, but nearly direct", "valence_top_at": "near k = (0.2, 0, −0.13)", "conduction_bottom_at": "zone-boundary point k = (0, 0, 0.5)", "least_direct_gap_eV": 2.39, "least_direct_gap_at": "Γ", "numerical_error_eV": 0.08, "quasiparticle_weight_at_valence_top": 0.77, "quasiparticle_weight_at_conduction_bottom": 0.79, "gap_between_the_same_states_in_r²SCAN_eV": 1.45, "gap_between_the_same_states_with_bare_exchange_eV": 8.2, "band_gap_with_spin_orbit_eV": 2.34, "valence_top_with_spin_orbit_at": "Γ", "least_direct_gap_with_spin_orbit_eV": 2.37}, "measured": ["Measured: band gap 1.95 eV.", "Measured: optical gap 2.8 eV (ZrSe3 type, optical absorption).", "Measured on HfS3 (monoclinic ZrSe3-type, P21/m): smallest direct gap 2.3 eV (nanostructure, UV-vis-NIR absorption)."], "ground_state": {"method": "r²SCAN+rVV10", "program": "dft", "energy_above_hull_meV_per_atom": 0, "band_gap_eV": 1.42, "band_gap_with_spin_orbit_eV": 1.42, "magnetic_order": "none"}, "notes_on_the_results": {"notes": ["G₀W₀ starts from r²SCAN without rVV10, whose gap on this structure is 1.44 eV.", "Other k-points, in another valley or along a flat band, lie so near an edge in energy that whether the gap is direct is too close to tell.", "On 72 k-points, with the screening and the empty bands cut off at 100 eV, G₀W₀'s gap is an unconverged 2.21 eV. Extrapolating the mesh, from 50 and 72 points, changes that by 0.00 eV. Extrapolating the basis, by runs with harder PAW files and cutoffs of up to 260 eV on a coarser mesh, and by a remainder that is fitted to higher cutoffs in small cells, changes it by +0.12 eV. An edge lies between the mesh's points, where the correction is interpolated. The numerical error is about ±0.08 eV, mostly from the basis.", "Spin–orbit coupling changes r²SCAN's gap by under 0.02 eV."]}, "run_times": {"this_property": ["G₀W₀@r²SCAN quasiparticle energies with their ground state, 2 runs (8 atoms, 415 bands, 100 eV screening cutoff): 2.9 min (50 k-points) and 7.9 min (72 k-points) on 16 vCPUs.", "G₀W₀@r²SCAN quasiparticle energies with their ground state, 4 runs (8 atoms, 4 k-points): from 25 s (415 bands, 100 eV screening cutoff) to 16 min (1,601 bands, 260 eV screening cutoff) on 4 vCPUs, summing to 18 min.", "r²SCAN+rVV10 single point with band energies, 2 runs (8 atoms, 60 k-points): 5 s (bands at 2 k-points) and 18 s (bands at 38 k-points) on 4 vCPUs.", "r²SCAN single point, 2 runs (8 atoms): 3 s (60 k-points) and 7 s (252 k-points) on 4 vCPUs (AMD EPYC).", "r²SCAN single point with band energies, 4 runs (8 atoms, 60 k-points): from 4 s (bands at 11 k-points) to 8 s (bands at 126 k-points) on 4 vCPUs, summing to 22 s.", "r²SCAN+SOC single point with band energies (8 atoms, 60 k-points, with a search for the band edges): 76 s on 16 vCPUs (AMD EPYC).", "Together these used 4.5 vCPU-hours."]}}